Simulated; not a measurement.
{"material": "amorphous Sb₂₁Ga₆Te₇₃", "family": "chalcogenide glasses", "design": {"Ge": 0, "As": 0, "Sb": 21, "Si": 0, "Ga": 6, "chalcogens": {"Te": 100}}, "nominal_atomic_percent": {"Sb": 21, "Ga": 6, "Te": 73.0}, "method": "One small cell of this glass, which a learned potential quenched from the melt. r²SCAN-D3 in the DFT code relaxed the atoms without spin, in a cell whose volume the potential had set, and HSE06 was run on the result. A gap lies between a cell's highest filled and lowest empty levels at Γ. The gap without tail states leaves about four orbitals per hundred atoms out of each band. The formation energy is from the elements' crystals, with no correction. The quench is many orders of magnitude faster than any real melt's, and the glass has no hydrogen or pores, so a deposited film may be denser or lighter. This composition may crystallise or unmix when it is really melted. In tests r²SCAN-D3 lowered the potential's resting cells by 20 to 75 meV/atom, so the potential's structures are approximate. No glass with Sb and without Ge was compared with measurements. In such selenides this potential has given Sb four Se at 2.72 Å, where measured Ge–Ga–Sb–Se glasses have three at 2.58 Å, so this network may be its artefact.", "check_against_measurements": "None of these values has been checked against measurements.", "atoms_in_the_cell": {"Ga": 5, "Sb": 17, "Te": 59}, "shows_crystalline_order": false, "formation_energy_ev_per_atom": -0.019, "r2scan_gap_ev": 0.177, "r2scan_gap_without_tail_states_ev": 0.846, "hse06_gap_ev": 0.272, "hse06_gap_without_tail_states_ev": 1.109, "relaxation": {"converged": true, "steps": 20, "energy_change_ev": -3.033, "largest_force_left_ev_per_angstrom": 0.05}, "structure_from_the_learned_potential": {"cubic_cell_side_angstrom": 14.087, "positions_angstrom": {"Ga": [[0.606, 3.036, 3.79], [6.95, 1.546, 3.098], [12.545, 8.409, 13.126], [12.366, 2.82, 1.328], [11.907, 0.655, 10.456]], "Sb": [[10.463, 12.616, 7.842], [13.56, 2.695, 7.456], [6.31, 9.636, 3.713], [3.902, 7.391, 0.93], [1.546, 13.333, 10.651], [7.588, 4.891, 7.605], [9.783, 7.986, 5.346], [7.665, 5.587, 2.737], [10.062, 6.926, 10.329], [10.631, 0.213, 4.336], [5.869, 11.031, 13.881], [9.619, 10.862, 12.009], [4.646, 3.072, 0.125], [5.248, 4.748, 10.565], [2.325, 10.976, 2.431], [13.544, 4.123, 11.809], [1.393, 6.313, 8.706]], "Te": [[10.468, 5.762, 7.523], [3.718, 6.73, 7.071], [5.831, 1.17, 7.887], [11.021, 9.485, 9.224], [10.638, 1.1, 0.364], [13.162, 13.682, 8.4], [1.662, 5.347, 4.32], [2.909, 9.912, 13.727], [2.476, 9.76, 6.521], [5.966, 10.527, 6.508], [13.041, 6.893, 10.929], [6.31, 5.115, 13.177], [13.049, 8.505, 5.114], [1.399, 1.509, 5.725], [13.122, 9.871, 2.507], [4.489, 4.866, 2.733], [6.364, 13.003, 9.659], [12.073, 3.289, 3.875], [4.658, 4.06, 7.261], [9.52, 13.695, 10.726], [13.701, 5.559, 6.35], [9.397, 4.014, 11.878], [8.034, 13.324, 3.762], [8.582, 11.998, 0.31], [1.464, 3.472, 9.339], [6.854, 10.166, 11.132], [0.942, 2.278, 1.232], [12.956, 11.053, 12.876], [6.986, 6.98, 5.166], [3.967, 9.553, 10.243], [1.684, 12.049, 5.159], [7.004, 1.546, 0.491], [2.959, 6.687, 11.505], [8.505, 9.91, 7.691], [13.894, 7.593, 1.133], [4.99, 12.155, 2.507], [11.67, 11.854, 5.318], [4.05, 1.724, 11.687], [13.693, 0.705, 12.328], [6.91, 6.91, 9.494], [8.357, 3.358, 4.369], [3.28, 8.477, 3.508], [9.153, 10.123, 3.451], [3.839, 12.018, 8.866], [1.822, 4.886, 13.474], [9.72, 1.106, 6.876], [4.481, 1.838, 3.963], [7.591, 2.837, 9.859], [9.901, 8.127, 13.247], [6.596, 8.398, 0.866], [3.376, 13.352, 12.864], [11.716, 12.883, 1.477], [0.217, 13.717, 2.27], [13.981, 9.413, 7.721], [11.358, 3.206, 9.8], [4.701, 13.723, 5.717], [11.652, 4.882, 13.966], [10.391, 6.559, 2.898], [0.579, 10.627, 10.728]]}}, "structure_relaxed_by_dft": {"cubic_cell_side_angstrom": 14.087, "positions_angstrom": {"Ga": [[0.933, 2.828, 4.016], [6.915, 1.514, 2.799], [12.361, 8.406, 13.323], [12.646, 2.618, 1.527], [12.012, 0.648, 10.673]], "Sb": [[10.556, 12.849, 7.879], [13.361, 2.513, 7.597], [6.248, 9.741, 3.656], [3.677, 7.344, 1.233], [1.611, 13.468, 10.805], [7.88, 4.744, 7.444], [9.773, 8.1, 5.682], [7.541, 5.775, 2.708], [10.195, 6.819, 10.439], [10.456, 0.575, 4.339], [5.471, 10.807, 13.627], [9.623, 10.655, 12.005], [4.76, 2.817, 14.007], [5.388, 4.509, 10.211], [2.424, 10.952, 2.477], [13.559, 4.145, 12.056], [1.196, 6.322, 8.551]], "Te": [[10.612, 5.704, 7.569], [3.75, 6.778, 7.346], [5.435, 0.94, 7.991], [10.831, 9.458, 9.505], [10.819, 1.219, 0.296], [13.296, 13.786, 8.508], [1.911, 5.228, 4.284], [2.61, 10.156, 13.797], [1.956, 10.79, 6.692], [5.887, 10.606, 6.359], [13.173, 6.956, 11.212], [6.523, 4.911, 13.075], [13.299, 8.247, 4.916], [1.708, 1.464, 6.176], [13.157, 10.207, 2.693], [4.557, 4.927, 2.537], [6.492, 12.637, 9.905], [12.364, 2.993, 4.104], [4.644, 4.136, 7.328], [9.718, 13.524, 10.811], [13.818, 5.516, 6.132], [8.922, 3.817, 12.016], [7.686, 13.454, 4.245], [8.406, 11.907, 0.46], [1.343, 3.574, 9.305], [6.756, 10.013, 11.085], [1.22, 1.947, 1.528], [12.675, 11.111, 12.895], [7.035, 7.062, 5.22], [3.189, 9.732, 10.175], [1.265, 12.982, 4.918], [6.842, 0.936, 0.271], [3.145, 6.508, 11.084], [8.429, 10.046, 7.614], [13.853, 7.872, 1.334], [4.986, 12.148, 2.398], [11.551, 12.234, 5.052], [4.155, 1.639, 11.424], [13.803, 0.585, 12.533], [7.082, 6.701, 9.358], [8.637, 3.372, 3.593], [3.517, 8.606, 3.862], [9.567, 9.632, 3.206], [3.951, 12.112, 8.853], [2.176, 5.196, 13.317], [9.894, 1.375, 6.989], [4.596, 2.017, 3.916], [7.77, 2.695, 9.66], [9.761, 7.911, 13.309], [6.296, 8.271, 0.632], [3.523, 13.366, 12.917], [11.021, 12.638, 1.08], [0.378, 13.403, 1.923], [13.56, 9.725, 7.271], [11.449, 3.161, 10.13], [5.101, 13.744, 5.502], [11.878, 4.741, 0.242], [10.33, 6.947, 2.847], [0.465, 10.695, 10.586]]}}, "run_times": ["a learned potential's quench at 0.5 K/ps in LAMMPS, 4 melts to a run, 4 runs (400 atoms): 5,976 to 7,506 s each on 4 vCPUs (AMD EPYC).", "a learned potential's quench of 6 small cells in LAMMPS (81 atoms): 213 s on 4 vCPUs (AMD EPYC).", "r²SCAN-D3 relaxation, 6 runs (81 to 82 atoms): 97 to 754 s each on 16 vCPUs (AMD EPYC).", "r²SCAN-D3 single point, 6 runs (81 to 82 atoms): 11 to 35 s each on 16 vCPUs (AMD EPYC, Intel Xeon).", "HSE06 single point, 6 runs (81 to 82 atoms): 33 to 52 s each on 16 vCPUs (AMD EPYC)."]}